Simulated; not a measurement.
{"series": "the reactions of one O vacancy (at O257, a vacancy of O) in a stack of amorphous HfO₂ on amorphous InGaZnO₄, by the reagent", "what_changes": "the reagent", "about": "These values are gathered from the members' own records, and the series may have further members that aren't given here. A pair of members is compared in the methods that have both. The methods disagree on it if two put it in opposite orders, each by more than any stated margin, and it's otherwise too close to tell if one is within that margin. Signs are counted likewise. A percentage is null where the mean size is within the margin. Agreement between methods doesn't show that they're right.", "quantities": [{"quantity": "the barrier from the start, in eV", "methods_and_checks": [{"for": ["H that leaves", "a proton that strips its H"], "about": "Plane-wave PAW DFT, with waves that fade out about a cutoff of 510 eV and end at 561, the one k-point (¼, ¼, ¼) and 0.01 eV of Gaussian smearing. A learned potential proposed each route, and r²SCAN and HSE06 each relaxed its ends and its elastic band, unless a member's note says otherwise. The other hybrids are single points on HSE06's path, and the other functionals on r²SCAN's. Each member has its own lowest route, so the partner atoms can differ, as well as what the series changes. A route has a start and an end. Each is this route's own local minimum, with the reactants or the products side by side, and their lowest form can lie well under it. Against 10 measured activation energies of H₂'s reaction with dangling bonds and of the H's loss, with zero-point terms, HSE06 was 0.35 eV off on average (16% of their size). That missed our marks, but beat predicting no change between like cases. The others' mean misses were: HISS 0.36 eV (17%), r²SCAN 0.39 eV (18%). At the Si and Ge of a channel, its barriers counted from H₂ in the gas were on average 0.33 eV too low (21%), and its energies to free an H atom 0.48 eV too high (18%). Some of the measured barriers count from H₂ dissolved in the oxide, which could move that first error by 0.1 eV (6%) either way. Those are all in Si, SiGe, SiC or SiO₂, and no other material's, passivant's or step's energy was checked."}, {"for": ["H₂"], "about": "Plane-wave PAW DFT, with waves that fade out about a cutoff of 510 eV and end at 561, the one k-point (¼, ¼, ¼) and 0.01 eV of Gaussian smearing. A learned potential proposed each route, and r²SCAN and HSE06 each relaxed its ends and its elastic band, unless a member's note says otherwise. The other hybrids are single points on HSE06's path, and the other functionals on r²SCAN's. Each member has its own lowest route, so the partner atoms can differ, as well as what the series changes. A route has a start and an end. Each is this route's own local minimum, with the reactants or the products side by side, and their lowest form can lie well under it. A site alone was relaxed once from the clean stack's structure, with no search for lower forms. Against 10 measured activation energies of H₂'s reaction with dangling bonds and of the H's loss, with zero-point terms, HSE06 was 0.35 eV off on average (16% of their size). That missed our marks, but beat predicting no change between like cases. The others' mean misses were: HISS 0.36 eV (17%), r²SCAN 0.39 eV (18%). At the Si and Ge of a channel, its barriers counted from H₂ in the gas were on average 0.33 eV too low (21%), and its energies to free an H atom 0.48 eV too high (18%). Some of the measured barriers count from H₂ dissolved in the oxide, which could move that first error by 0.1 eV (6%) either way. Those are all in Si, SiGe, SiC or SiO₂, and no other material's, passivant's or step's energy was checked."}], "members": [{"member": "H that leaves", "note": "The step is H in the O vacancy → the vacancy + H on a nearby anion, in a cell of charge +1. In HSE06 and r²SCAN an atom over 5 Å away moves by over 0.4 Å between the ends, so the energies may include a change in the stack itself. The two paths differ in whether Zn58–O90, O64–Hf180, In23–O91, In23–O79, Zn60–O213 and O64–Hf173 change, so some of the functionals' spread may come from that.", "HSE06": 0.89, "HISS": 1.1, "r²SCAN": 0.86}, {"member": "H₂", "note": "The step is the O vacancy + H₂ → 2 H on its cations. In HSE06 and r²SCAN the program warned that an end may lie above its minimum, which would make the barrier from it too low. In HSE06 and r²SCAN an atom over 5 Å away moves by over 0.4 Å between the ends, so the energies may include a change in the stack itself. In HSE06 and r²SCAN the top is that of the reactants' approach, and H261–H262 breaks between later images, so no rates are given. In HSE06 the path passes a well of at least 0.63 eV, so it is more than one step, and only one of its tops was climbed. In r²SCAN the path passes a well of at least 0.43 eV, so it is more than one step, and only one of its tops was climbed. The two paths differ in whether O64–Hf180, O89–Hf173 and O128–Hf172 change, so some of the functionals' spread may come from that.", "HSE06": 0.63, "HISS": 0.54, "r²SCAN": 0.82, "r²SCAN+rVV10": 0.8, "RPBE": 0.82}, {"member": "a proton that strips its H", "note": "The step is H in the O vacancy + H on a nearby anion → the vacancy + H₂, in a cell of charge +2. The two paths differ in whether In33–O114 changes, so some of the functionals' spread may come from that.", "HSE06": 1.45, "HISS": 1.47, "r²SCAN": 1.43}], "agreement": {"margin": 0.05, "all methods": {"on_each_member's_sign": {"agree": 3, "disagree": 0}, "on_each_pair's_order": {"agree": 2, "disagree": 0, "too_close_to_tell": 1}}, "HISS against HSE06": {"on_each_member's_sign": {"agree": 3, "disagree": 0}, "on_each_pair's_order": {"agree": 3, "disagree": 0}, "mean_difference": 0.0467, "mean_absolute_difference_as_percent_of_the_mean_size": 10.8, "mean_absolute_difference_in_changes_between_members_as_percent_of_their_mean_size": 36.6}, "r²SCAN against HSE06": {"on_each_member's_sign": {"agree": 3, "disagree": 0}, "on_each_pair's_order": {"agree": 2, "disagree": 0, "too_close_to_tell": 1}, "mean_difference": 0.0467, "mean_absolute_difference_as_percent_of_the_mean_size": 8.1, "mean_absolute_difference_in_changes_between_members_as_percent_of_their_mean_size": 26.8}}}, {"quantity": "the reverse barrier, in eV", "methods_and_checks": [{"for": ["H that leaves", "a proton that strips its H"], "about": "Plane-wave PAW DFT, with waves that fade out about a cutoff of 510 eV and end at 561, the one k-point (¼, ¼, ¼) and 0.01 eV of Gaussian smearing. A learned potential proposed each route, and r²SCAN and HSE06 each relaxed its ends and its elastic band, unless a member's note says otherwise. The other hybrids are single points on HSE06's path, and the other functionals on r²SCAN's. Each member has its own lowest route, so the partner atoms can differ, as well as what the series changes. A route has a start and an end. Each is this route's own local minimum, with the reactants or the products side by side, and their lowest form can lie well under it. Against 10 measured activation energies of H₂'s reaction with dangling bonds and of the H's loss, with zero-point terms, HSE06 was 0.35 eV off on average (16% of their size). That missed our marks, but beat predicting no change between like cases. The others' mean misses were: HISS 0.36 eV (17%), r²SCAN 0.39 eV (18%). At the Si and Ge of a channel, its barriers counted from H₂ in the gas were on average 0.33 eV too low (21%), and its energies to free an H atom 0.48 eV too high (18%). Some of the measured barriers count from H₂ dissolved in the oxide, which could move that first error by 0.1 eV (6%) either way. Those are all in Si, SiGe, SiC or SiO₂, and no other material's, passivant's or step's energy was checked."}, {"for": ["H₂"], "about": "Plane-wave PAW DFT, with waves that fade out about a cutoff of 510 eV and end at 561, the one k-point (¼, ¼, ¼) and 0.01 eV of Gaussian smearing. A learned potential proposed each route, and r²SCAN and HSE06 each relaxed its ends and its elastic band, unless a member's note says otherwise. The other hybrids are single points on HSE06's path, and the other functionals on r²SCAN's. Each member has its own lowest route, so the partner atoms can differ, as well as what the series changes. A route has a start and an end. Each is this route's own local minimum, with the reactants or the products side by side, and their lowest form can lie well under it. A site alone was relaxed once from the clean stack's structure, with no search for lower forms. Against 10 measured activation energies of H₂'s reaction with dangling bonds and of the H's loss, with zero-point terms, HSE06 was 0.35 eV off on average (16% of their size). That missed our marks, but beat predicting no change between like cases. The others' mean misses were: HISS 0.36 eV (17%), r²SCAN 0.39 eV (18%). At the Si and Ge of a channel, its barriers counted from H₂ in the gas were on average 0.33 eV too low (21%), and its energies to free an H atom 0.48 eV too high (18%). Some of the measured barriers count from H₂ dissolved in the oxide, which could move that first error by 0.1 eV (6%) either way. Those are all in Si, SiGe, SiC or SiO₂, and no other material's, passivant's or step's energy was checked."}], "members": [{"member": "H that leaves", "note": "The step is H in the O vacancy → the vacancy + H on a nearby anion, in a cell of charge +1. In HSE06 and r²SCAN an atom over 5 Å away moves by over 0.4 Å between the ends, so the energies may include a change in the stack itself. The two paths differ in whether Zn58–O90, O64–Hf180, In23–O91, In23–O79, Zn60–O213 and O64–Hf173 change, so some of the functionals' spread may come from that.", "HSE06": 1.09, "HISS": 1.17, "r²SCAN": 0.96}, {"member": "H₂", "note": "The step is the O vacancy + H₂ → 2 H on its cations. In HSE06 and r²SCAN the program warned that an end may lie above its minimum, which would make the barrier from it too low. In HSE06 and r²SCAN an atom over 5 Å away moves by over 0.4 Å between the ends, so the energies may include a change in the stack itself. In HSE06 and r²SCAN the top is that of the reactants' approach, and H261–H262 breaks between later images, so no rates are given. In HSE06 the path passes a well of at least 0.63 eV, so it is more than one step, and only one of its tops was climbed. In r²SCAN the path passes a well of at least 0.43 eV, so it is more than one step, and only one of its tops was climbed. The two paths differ in whether O64–Hf180, O89–Hf173 and O128–Hf172 change, so some of the functionals' spread may come from that.", "HSE06": 1.51, "HISS": 1.79, "r²SCAN": 1.5, "r²SCAN+rVV10": 1.43, "RPBE": 0.75}, {"member": "a proton that strips its H", "note": "The step is H in the O vacancy + H on a nearby anion → the vacancy + H₂, in a cell of charge +2. The two paths differ in whether In33–O114 changes, so some of the functionals' spread may come from that.", "HSE06": 0.45, "HISS": 0.51, "r²SCAN": 0.49}], "agreement": {"margin": 0.05, "all methods": {"on_each_member's_sign": {"agree": 3, "disagree": 0}, "on_each_pair's_order": {"agree": 3, "disagree": 0}}, "HISS against HSE06": {"on_each_member's_sign": {"agree": 3, "disagree": 0}, "on_each_pair's_order": {"agree": 3, "disagree": 0}, "mean_difference": 0.14, "mean_absolute_difference_as_percent_of_the_mean_size": 13.8, "mean_absolute_difference_in_changes_between_members_as_percent_of_their_mean_size": 20.8}, "r²SCAN against HSE06": {"on_each_member's_sign": {"agree": 3, "disagree": 0}, "on_each_pair's_order": {"agree": 3, "disagree": 0}, "mean_difference": -0.0333, "mean_absolute_difference_as_percent_of_the_mean_size": 5.9, "mean_absolute_difference_in_changes_between_members_as_percent_of_their_mean_size": 16.0}}}, {"quantity": "the reaction energy, in eV", "methods_and_checks": [{"for": ["H that leaves", "a proton that strips its H"], "about": "Plane-wave PAW DFT, with waves that fade out about a cutoff of 510 eV and end at 561, the one k-point (¼, ¼, ¼) and 0.01 eV of Gaussian smearing. A learned potential proposed each route, and r²SCAN and HSE06 each relaxed its ends and its elastic band, unless a member's note says otherwise. The other hybrids are single points on HSE06's path, and the other functionals on r²SCAN's. Each member has its own lowest route, so the partner atoms can differ, as well as what the series changes. A route has a start and an end. Each is this route's own local minimum, with the reactants or the products side by side, and their lowest form can lie well under it. Against 10 measured activation energies of H₂'s reaction with dangling bonds and of the H's loss, with zero-point terms, HSE06 was 0.35 eV off on average (16% of their size). That missed our marks, but beat predicting no change between like cases. The others' mean misses were: HISS 0.36 eV (17%), r²SCAN 0.39 eV (18%). At the Si and Ge of a channel, its barriers counted from H₂ in the gas were on average 0.33 eV too low (21%), and its energies to free an H atom 0.48 eV too high (18%). Some of the measured barriers count from H₂ dissolved in the oxide, which could move that first error by 0.1 eV (6%) either way. Those are all in Si, SiGe, SiC or SiO₂, and no other material's, passivant's or step's energy was checked."}, {"for": ["H₂"], "about": "Plane-wave PAW DFT, with waves that fade out about a cutoff of 510 eV and end at 561, the one k-point (¼, ¼, ¼) and 0.01 eV of Gaussian smearing. A learned potential proposed each route, and r²SCAN and HSE06 each relaxed its ends and its elastic band, unless a member's note says otherwise. The other hybrids are single points on HSE06's path, and the other functionals on r²SCAN's. Each member has its own lowest route, so the partner atoms can differ, as well as what the series changes. A route has a start and an end. Each is this route's own local minimum, with the reactants or the products side by side, and their lowest form can lie well under it. A site alone was relaxed once from the clean stack's structure, with no search for lower forms. Against 10 measured activation energies of H₂'s reaction with dangling bonds and of the H's loss, with zero-point terms, HSE06 was 0.35 eV off on average (16% of their size). That missed our marks, but beat predicting no change between like cases. The others' mean misses were: HISS 0.36 eV (17%), r²SCAN 0.39 eV (18%). At the Si and Ge of a channel, its barriers counted from H₂ in the gas were on average 0.33 eV too low (21%), and its energies to free an H atom 0.48 eV too high (18%). Some of the measured barriers count from H₂ dissolved in the oxide, which could move that first error by 0.1 eV (6%) either way. Those are all in Si, SiGe, SiC or SiO₂, and no other material's, passivant's or step's energy was checked."}], "members": [{"member": "H that leaves", "note": "The step is H in the O vacancy → the vacancy + H on a nearby anion, in a cell of charge +1. In HSE06 and r²SCAN an atom over 5 Å away moves by over 0.4 Å between the ends, so the energies may include a change in the stack itself. The two paths differ in whether Zn58–O90, O64–Hf180, In23–O91, In23–O79, Zn60–O213 and O64–Hf173 change, so some of the functionals' spread may come from that.", "HSE06": -0.2, "HISS": -0.07, "r²SCAN": -0.1}, {"member": "H₂", "note": "The step is the O vacancy + H₂ → 2 H on its cations. In HSE06 and r²SCAN the program warned that an end may lie above its minimum, which would make the barrier from it too low. In HSE06 and r²SCAN an atom over 5 Å away moves by over 0.4 Å between the ends, so the energies may include a change in the stack itself. In HSE06 and r²SCAN the top is that of the reactants' approach, and H261–H262 breaks between later images, so no rates are given. In HSE06 the path passes a well of at least 0.63 eV, so it is more than one step, and only one of its tops was climbed. In r²SCAN the path passes a well of at least 0.43 eV, so it is more than one step, and only one of its tops was climbed. The two paths differ in whether O64–Hf180, O89–Hf173 and O128–Hf172 change, so some of the functionals' spread may come from that.", "HSE06": -0.88, "HISS": -1.25, "r²SCAN": -0.69, "r²SCAN+rVV10": -0.63, "RPBE": 0.07}, {"member": "a proton that strips its H", "note": "The step is H in the O vacancy + H on a nearby anion → the vacancy + H₂, in a cell of charge +2. The two paths differ in whether In33–O114 changes, so some of the functionals' spread may come from that.", "HSE06": 1.0, "HISS": 0.97, "r²SCAN": 0.94}], "agreement": {"margin": 0.05, "all methods": {"on_each_member's_sign": {"agree": 2, "disagree": 1}, "on_each_pair's_order": {"agree": 3, "disagree": 0}}, "HISS against HSE06": {"on_each_member's_sign": {"agree": 3, "disagree": 0}, "on_each_pair's_order": {"agree": 3, "disagree": 0}, "mean_difference": -0.09, "mean_absolute_difference_as_percent_of_the_mean_size": 25.5, "mean_absolute_difference_in_changes_between_members_as_percent_of_their_mean_size": 26.6}, "r²SCAN against HSE06": {"on_each_member's_sign": {"agree": 3, "disagree": 0}, "on_each_pair's_order": {"agree": 3, "disagree": 0}, "mean_difference": 0.0767, "mean_absolute_difference_as_percent_of_the_mean_size": 16.8, "mean_absolute_difference_in_changes_between_members_as_percent_of_their_mean_size": 13.3}}}]}